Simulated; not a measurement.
{"formula": "C5H6N4", "space_group": "P-1", "property": "band gap under pressure", "method": {"name": "r²SCAN+rVV10, from cells of slightly less and more volume with the shape and atoms relaxed, at 0 K", "program": "dft", "known_error": "In our tests of r²SCAN on nine mostly stiff crystals without moments, the gap's dE/d ln V was on average 1.0 eV from the measured one and its dE/dP 7 meV per GPa, though a soft crystal's error per GPa can be many times that."}, "notes": ["Its molecules, chains or layers are only weakly bound to one another, so the modulus, and any slope per GPa, is rough.", "The remaining notes are on the crystal's structure and ground state.", "In a crystal of molecules, the gap in r²SCAN+rVV10 was typically 35 to 45% narrower than by G₀W₀ in our tests."], "caution": "Some of these results are doubtful; see the notes after them.", "structure": {"cell": {"a": 5.395, "b": 6.936, "c": 7.563, "alpha": 86.26, "beta": 73.18, "gamma": 81.88}, "sites": [["C", "2i", -0.0024, 0.3385, 0.2456], ["C", "2i", 0.0129, 0.7292, 0.5598], ["C", "2i", 0.0189, 0.8333, 0.2139], ["C", "2i", 0.2036, 0.1256, 0.6397], ["C", "2i", 0.2398, 0.7406, 0.2565], ["H", "2i", 0.0186, 0.8681, 0.0726], ["H", "2i", 0.2318, 0.5046, 0.9], ["H", "2i", 0.3608, 0.2659, 0.1691], ["H", "2i", 0.3829, 0.0477, 0.6603], ["H", "2i", 0.3863, 0.5605, 0.6684], ["H", "2i", 0.423, 0.7084, 0.1498], ["N", "2i", 0.2076, 0.177, 0.4658], ["N", "2i", 0.2149, 0.3275, 0.1149], ["N", "2i", 0.233, 0.5876, 0.7821], ["N", "2i", 0.2384, 0.6868, 0.4297]], "relaxed_in": "r²SCAN+rVV10", "starting_structure": "a measured one from the Crystallography Open Database"}, "values": {"gap_slope_with_pressure_meV_per_GPa": -12.5, "gap_slope_with_log_volume_eV": 0.18, "least_direct_gap_slope_with_log_volume_eV": 0.18, "hydrostatic_bulk_modulus_GPa": 14.3}, "ground_state": {"method": "r²SCAN+rVV10", "program": "dft", "energy_above_hull_meV_per_atom": 177, "band_gap_eV": 3.06, "magnetic_order": "none"}, "notes_on_the_results": {"notes": ["With 2% less and more volume (steps of 0.02 in ln V), and the shape and atoms relaxed, the pressure changes by +0.31 and −0.26 GPa, which is a bulk modulus of 14.3 GPa. Each 1% of volume changes a by 0.30%, b by 0.54% and c by 0.21%, and the angles too.", "The r²SCAN+rVV10 gap changes by −4 meV when squeezed and by +3 meV when stretched, so dE/d ln V is 0.18 eV and dE/dP is −12.5 meV per GPa.", "The gap stays direct, so the least direct gap has nearly the same slope.", "A slope of under 1 eV in the volume is within the method's error, so even its sign is unsure.", "The remaining notes are on the crystal's structure and ground state.", "Its volume ends 8% smaller than in the measured structure from which it began. The calculation leaves out thermal and zero-point expansion."]}, "run_times": {"this_property": ["r²SCAN+rVV10 relaxation in a fixed cell, 11 runs (30 atoms, 168 k-points): from 17 s (1 step) to 1.7 min (9 steps) on 16 vCPUs (Intel Xeon), summing to 9.8 min.", "r²SCAN+rVV10 single point with band energies, 3 runs (30 atoms, 40 k-points): from 11 s (bands at 81 k-points) to 20 s (bands at 66 k-points) on 16 vCPUs (Intel Xeon), summing to 49 s.", "Together these used 2.8 vCPU-hours."]}}